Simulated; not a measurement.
{"formula": "Mg2MnN2", "space_group": "C2/m", "property": "electronic permittivity and Born charges", "method": {"name": "HSE06 perturbation theory, with the ions held, on the structure from r²SCAN, in its magnetic order", "program": "dft", "known_error": "In our tests of HSE06 on 15 magnetic insulators, beside four in which it gave no value or didn't finish, the electronic permittivity was typically 6% from the measured one, and no crystal's mean error was much over 10%, except in two compounds of Eu, whose values were 20 and 51% too high."}, "notes": ["The indices and the reflectance, at normal incidence, hold well below the gap and above the vibrations, and the polarisability is by Clausius and Mossotti's relation. A single permittivity is a mean over directions, and the single index and the reflectance follow from the mean electronic permittivity. The principal indices are listed lowest first, and the birefringence is their spread.", "Tensors have x along a and y in the plane of a and b, and a Born tensor is that of the atom at its site's listed position, with a row for each direction of the field. An element's sites are numbered in the structure's order.", "The structure's stability wasn't tested in HSE06.", "The remaining notes are on the crystal's structure and ground state.", "r²SCAN can choose the wrong magnetic order, or give one to a crystal that really has none."], "caution": "Some of these results are doubtful; see the notes after them.", "structure": {"cell": {"a": 9.769, "b": 4.241, "c": 6.203, "beta": 112.93}, "sites": [["Mg", "4i", 0.0114, 0, 0.2287], ["Mg", "4i", 0.3319, 0, 0.9286], ["Mn", "4i", 0.3487, 0, 0.4002], ["N", "4i", 0.1791, 0, 0.1064], ["N", "4i", 0.4972, 0, 0.7206]], "relaxed_in": "r²SCAN", "starting_structure": "a calculated one from the Materials Project"}, "values": {"electronic_permittivity": 11.8, "refractive_index": 3.43, "principal_refractive_indices": [2.832, 3.366, 4.004], "birefringence": 1.172, "reflectance_below_the_gap": 0.301, "electronic_polarisability_Å3_per_formula_unit": 11.1, "electronic_permittivity_tensor": [[15.1, 0, -2.55], [0, 11.3, 0], [-2.55, 0, 8.94]], "born_charges_e": [{"site": "Mg1", "mean": 2.13, "tensor": [[2.44, 0, 0.39], [0, 2.04, 0], [0.19, 0, 1.92]]}, {"site": "Mg2", "mean": 2.22, "tensor": [[1.86, 0, -1.43], [0, 2.0, 0], [-0.37, 0, 2.79]]}, {"site": "Mn", "mean": 1.71, "tensor": [[2.79, 0, 1.17], [0, 0.11, 0], [0.51, 0, 2.23]]}, {"site": "N1", "mean": -2.95, "tensor": [[-2.19, 0, 0.79], [0, -2.4, 0], [-1.02, 0, -4.28]]}, {"site": "N2", "mean": -3.11, "tensor": [[-4.9, 0, -0.92], [0, -1.75, 0], [0.69, 0, -2.67]]}]}, "ground_state": {"method": "r²SCAN", "program": "dft", "energy_above_hull_meV_per_atom": 64, "magnetic_order": "antiferromagnetic"}, "notes_on_the_results": {"notes": ["Where the gap without exact exchange is narrow or closed, as it is here, HSE06's electronic permittivity can be far off.", "The remaining notes are on the crystal's structure and ground state.", "Without a U, the gap in r²SCAN of a compound with moments on an open d shell can be several times too narrow."]}, "run_times": {"this_property": ["HSE06 single point (10 atoms, 72 k-points, spin-polarised): 40 s on 16 vCPUs (Intel Xeon).", "HSE06 DFPT permittivity and Born charges with their ground state (10 atoms, 72 k-points, further k-points of its own for the field's response, spin-polarised): 6.7 min on 32 vCPUs (Intel Xeon).", "Together these used 3.8 vCPU-hours."]}}